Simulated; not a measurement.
{"formula": "CoIr3", "space_group": "P4/mmm", "property": "Bader charges", "method": {"name": "r²SCAN, with Bader's analysis of the density", "program": "our DFT code", "known_error": "In our tests on over 100 crystals, our DFT code's and VASP's mean charges of an element differed by 0.01 e in the median, and by about 0.3 e at most, in perchlorates, where our DFT code's match a calculation with all the electrons."}, "notes": ["Sites are numbered by element in the order of the structure's list, and are given only where an element's atoms differ by 0.05 e or more.", "A Bader charge is not an oxidation state: in a salt it's usually smaller, and in an alloy it also counts how the atoms share the space.", "Our own script averages the atoms' charges, and gives any maximum of the density on a bond between two like atoms of a non-metal or metalloid to those atoms.", "Electrons between the atoms, as in an electride, count as an atom's unless the density has a maximum there.", "The values leave out spin–orbit coupling.", "The remaining notes are on the crystal's structure and ground state.", "r²SCAN puts the magnetic metals Cr, Fe and Co too low in energy beside many of their compounds, so one that has been made can seem unstable, most of all where that element is among its competing phases.", "r²SCAN can give a metal moments that are too large, or that the real one lacks, and can choose the wrong order."], "caution": "The crystal's structure or ground state is in some doubt; see the notes after the results.", "values": {"mean_charges_e": {"Co": 0.45, "Ir": -0.15}, "charges_of_unlike_sites_e": {"Ir1": 0.02, "Ir2": -0.24}, "mean_basin_volumes_Å3": {"Co": 9.7, "Ir": 14.7}}, "structure": {"cell": {"a": 2.698, "c": 7.382}, "sites": [["Co", "1a", 0, 0, 0], ["Ir", "1b", 0, 0, 0.5], ["Ir", "2h", 0.5, 0.5, 0.2401]], "relaxed_in": "r²SCAN", "starting_structure": "a calculated one from the Alexandria database"}, "ground_state": {"method": "r²SCAN", "program": "our DFT code", "energy_above_hull_meV_per_atom": 30, "magnetic_order": "ferromagnetic"}, "notes_on_the_results": {"notes": ["The remaining notes are on the crystal's structure and ground state.", "Another structure of this formula, one built by analogy with a form of NiIr₃, in space group I4/mmm, lies 27 meV per atom below the crystal."]}, "run_times": {"this_property": ["Our DFT code, r²SCAN single point with Bader charges (4 atoms, 4,624 k-points, spin-polarised): 84 s on 4 vCPUs (AMD EPYC)."]}}